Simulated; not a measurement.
{"formula": "SbB2O4F", "space_group": "P3_2", "property": "Mössbauer parameters", "of": {"nucleus": "121Sb"}, "method": {"name": "r²SCAN", "program": "dft", "known_error": "In our tests its isomer shifts missed 16 measured ones by 0.5 mm/s on average, and its quadrupole couplings missed 83 measured ones of various elements, three of them Sb's, by 10% in the median."}, "notes": ["The parameters are for atoms at rest. Velocities are for the γ ray of 37.13 keV. The coupling is eQVzz, for the ground level's tabulated quadrupole moment Q of −543 mb (Stone, IAEA, INDC(NDS)-0833, 2021).", "The isomer shift is against InSb, from the density at the nucleus by a straight line that is fitted to the measured shifts of 16 sites. In our tests that line put InSb itself at +0.47 mm/s, and not at zero. How well it ranks similar crystals hasn't been tested.", "Spin–orbit coupling is left out, which can move the gradients at and beside Sb. In our tests it moved some heavy elements' by next to nothing, and Bi's in Bi₂Se₃ by over half.", "The remaining notes are on the crystal's structure and ground state.", "The gap in r²SCAN is typically 20 to 30% too narrow, by our tests.", "With spin–orbit coupling a gap in r²SCAN is usually too narrow, so it needn't be nearer the real one than the gap without."], "values": {"sites": {"Sb": {"isomer_shift_mm_per_s": -8.13, "quadrupole_coupling_mm_per_s": 10.79, "Vzz_1e21_V_per_m2": -24.6, "asymmetry": 0.15, "Vzz_axis": "at 39° to its shortest bond (to O)"}}}, "structure": {"cell": {"a": 6.771, "c": 6.382}, "sites": [["Sb", "3a", 0.0338, 0.2754, 0], ["B", "3a", 0.0331, 0.3039, 0.4401], ["B", "3a", 0.5434, 0.3077, 0.993], ["O", "3a", 0.0711, 0.9003, 0.6349], ["O", "3a", 0.3132, 0.1435, 0.9247], ["O", "3a", 0.4546, 0.0521, 0.6129], ["O", "3a", 0.5547, 0.2884, 0.2202], ["F", "3a", 0.2252, 0.4737, 0.5441]], "relaxed_in": "r²SCAN", "starting_structure": "a guess, made by putting other elements into another crystal's structure, and relaxing or resizing it with learned potentials"}, "ground_state": {"method": "r²SCAN", "program": "dft", "energy_above_hull_meV_per_atom": 8, "magnetic_order": "none"}, "notes_on_the_results": {"notes": ["By Löwdin's projections, Sb's valence shell holds 1.81 s and 1.62 p electrons, of which the p orbital along the axis of Vzz holds 0.67 electrons, and the two across it 0.47 each on average. These counts move charge from anions to cations, so they compare only between sites with like neighbours, and to about 0.03 electron. In our tests an imbalance of under 0.2 electron followed the gradient poorly. In a few test crystals an s electron was worth about −19 mm/s of shift, and a p electron +1."]}, "run_times": {"this_property": ["r²SCAN single point with electric field gradients (24 atoms, 150 k-points): 8 s on 16 vCPUs (AMD EPYC).", "r²SCAN single point (24 atoms, 150 k-points): 13 s on 16 vCPUs (AMD EPYC).", "Together these used 5.6 vCPU-minutes."]}}